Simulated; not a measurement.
{"formula": "BaTiO3", "space_group": "Pm-3m", "property": "electric field gradients and quadrupole couplings", "method": {"name": "r²SCAN", "program": "dft", "known_error": "In our tests on 74 crystals, 83 quadrupole couplings of various elements lay typically 10% from the measured ones, and within 25% four times in five, though small ones can be far off."}, "notes": ["The gradients are for atoms at rest. Vzz is the tensor's principal value of largest size. A coupling is the size of eQVzz/h, for the isotope's tabulated quadrupole moment Q (Stone, IAEA, INDC(NDS)-0833, 2021).", "The remaining notes are on the crystal's structure and ground state.", "A measured crystal that otherwise matches it is reported with a distortion to a lower symmetry, which the calculated one lacks.", "The crystal lies 9 meV per atom above another structure of this formula, a measured one (COD 9016624) in space group R3m.", "A real form can lie above another if it is made at high pressure or temperature. DFT can also misrank two forms, as r²SCAN puts rutile above anatase, and hcp Co above bcc.", "The gap in r²SCAN is typically 20 to 30% too narrow, by our tests."], "structure": {"cell": {"a": 3.994}, "sites": [["Ba", "1a", 0, 0, 0], ["Ti", "1b", 0.5, 0.5, 0.5], ["O", "3c", 0, 0.5, 0.5]], "relaxed_in": "r²SCAN", "starting_structure": "a guess, made by putting other elements into a known structure and scaling its cell"}, "values": {"sites": {"Ba": {"Vzz_1e21_V_per_m2": 0.0}, "Ti": {"Vzz_1e21_V_per_m2": 0.0}, "O": {"Vzz_1e21_V_per_m2": 2.92, "asymmetry": 0.0, "Vzz_axis": "along ⟨100⟩ (towards a neighbouring Ti)", "isotope": "17O", "quadrupole_coupling_size_MHz": 1.81, "highest_NQR_line_MHz": 0.542}}}, "measured": ["The measured quadrupole coupling of its Ba atoms is 2.8 MHz, for ¹³⁷Ba, at room temperature, for the crystal whose published structure has space group P4mm (quoted by Veerapandiyan et al., arXiv:2111.11179, 2021)."], "ground_state": {"method": "r²SCAN", "program": "dft", "energy_above_hull_meV_per_atom": 9, "magnetic_order": "none"}, "notes_on_the_results": {"notes": ["Among the atoms of O, Vzz lies along 3 different directions.", "By Löwdin's projections, O's p orbital along the axis of Vzz holds 1.61 electrons, and the two across it 1.67 each on average. These counts move charge from anions to cations, so they compare only between sites with like neighbours, and to about 0.03 electron. In our tests an imbalance of under 0.2 electron followed the gradient poorly.", "The remaining notes are on the crystal's structure and ground state.", "The crystal's relaxation began in space group I4/mcm with 10 atoms in the primitive cell, and ended within 0.03 Å of the higher symmetry of space group Pm-3m."]}, "run_times": {"this_property": ["r²SCAN single point with electric field gradients (5 atoms, 686 k-points): 4 s on 4 vCPUs (AMD EPYC).", "r²SCAN single point (5 atoms, 686 k-points): 4 s on 4 vCPUs (AMD EPYC).", "Together these used 32 vCPU-seconds."]}}